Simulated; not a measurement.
{"formula": "MgCu2Au2", "space_group": "C2/m", "property": "electric field gradients and quadrupole couplings", "method": {"name": "r²SCAN", "program": "our DFT code", "known_error": "These runs use's own PAW data, which differ from the ground state's."}, "notes": ["The gradients are for atoms at rest. Vzz is the tensor's principal value of largest size. A coupling is the size of eQVzz/h, for the isotope's tabulated quadrupole moment Q (Stone, IAEA, INDC(NDS)-0833, 2021).", "Spin–orbit coupling is left out, which can move the gradients at and beside Au. In our tests it moved some heavy elements' by next to nothing, and Bi's in Bi₂Se₃ by over half."], "caution": "Some of these results are doubtful; see the notes after them.", "structure": {"cell": {"a": 8.643, "b": 3.965, "c": 6.119, "beta": 134.12}, "sites": [["Mg", "2a", 0, 0, 0], ["Cu", "4i", 0.4042, 0, 0.5943], ["Au", "4i", 0.2092, 0, 0.7926]], "relaxed_in": "r²SCAN", "starting_structure": "a calculated one from the Alexandria database"}, "values": {"sites": {"Mg": {"Vzz_1e21_V_per_m2": 1.0, "asymmetry": 0.11, "isotope": "25Mg", "quadrupole_coupling_size_MHz": 4.82, "highest_NQR_line_MHz": 1.44}, "Cu": {"Vzz_1e21_V_per_m2": -0.96, "asymmetry": 0.86, "isotope": "63Cu", "quadrupole_coupling_size_MHz": 5.08, "highest_NQR_line_MHz": 2.84}, "Au": {"Vzz_1e21_V_per_m2": -7.47, "asymmetry": 0.47, "Vzz_axis": "at 57° to its shortest bond (to Cu)", "isotope": "197Au", "quadrupole_coupling_size_MHz": 98.8, "highest_NQR_line_MHz": 51.2}}}, "ground_state": {"method": "r²SCAN", "program": "our DFT code", "energy_above_hull_meV_per_atom": 59, "magnetic_order": "none"}, "repeats": [{"of": "a calculation of field gradients", "report": ["Electric field gradients at Au, by VASP in r²SCAN, for the crystal at rest. Vzz is the tensor's principal value of largest size, in 10²¹ V/m², and η its asymmetry. C_Q is the size of eQVzz/h, for ¹⁹⁷Au, which has spin 3/2 and Q = +547 mb. Every atom is held where it was in our DFT code's calculation of the field gradients.", "Au: Vzz = −7.37 at 57° to its shortest bond (to Cu) and η = 0.47, so ¹⁹⁷Au has C_Q = 97.5 MHz and its NQR line at 50.5 MHz.", "Vzz at other sites: Mg +1.04, Cu −0.94 (with η = 0.80, so of unsure sign).", "Spin–orbit coupling is left out, which can move the gradients at and beside Au.", "The number of sites follows from the structure, which the repeat holds, so it isn't checked.", "In our repeats of about 150 crystals, VASP's gradients of over 10²¹ V/m² at Os to Hg differed in size from those of our DFT code by a median 19%, and were the larger four times in five."]}], "notes_on_the_results": {"notes": ["By Löwdin's projections in our DFT code, Au's d orbitals hold 9.78 electrons, and dxy + dx²−y² − (dxz + dyz)/2 − dz² is +0.01, with z along the axis of Vzz. These counts move charge from anions to cations, so they compare only between sites with like neighbours, and to about 0.03 electron. A positive imbalance makes Vzz more positive, but uneven p orbitals, which aren't counted, often outweigh it.", "The gradient at Au is less sure than the known error says. Those of linear gold(I) were 11 to 38% too small, and those of square-planar gold(III) up to 1.9 mm/s off, most of all where the measured one is near zero.", "At Mg and Cu, a coarser mesh of k-points may change the gradient by up to a quarter, or by 0.04 × 10²¹ V/m² where it is small.", "Where the asymmetry is near 1, Vzz's sign and axis say little."]}, "run_times": {"this_property": ["Our DFT code, r²SCAN single point with electric field gradients (5 atoms, 5,324 k-points): 45 s on 16 vCPUs (Intel Xeon).", "Our DFT code, r²SCAN single point with electric field gradients on a coarser k-mesh as a check (5 atoms, 2,592 k-points): 23 s on 4 vCPUs (Intel Xeon).", "Our DFT code, r²SCAN single point (5 atoms, 1,215 k-points): 31 s on 4 vCPUs (AMD EPYC).", "Together these used 16 vCPU-minutes."]}}